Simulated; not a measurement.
{"step": "(CH3)3CNH2* → (CH3)3CNH* + H*", "covered_by": "I*, 6 in the cell, or 5.3 a nm²", "face": "Mo(110)", "about": "Part of a network of reactions for the thermal atomic layer deposition of Mo on itself. The slab was cut from the crystal at rev-vdW-DF2's lattice (a = 3.149 Å), and is 6.7 Å thick, with its lowest 50% of atoms held. In rev-vdW-DF2's tests of this slab with Cl, CO and an adatom, a finer k-mesh than the energies' moved an energy of adsorption by up to 0.03 eV (1.5%), a wider cell (where the site was the same) by 0.02 eV (0.8%), and more held layers by 0.02 eV (0.9%), where the percentages are of those energies' mean size. ", "method": "Plane-wave PAW DFT in our DFT code. rev-vdW-DF2 made the structures and vibrations, from starts that learned potentials proposed, and r²SCAN+rVV10, optB88-vdW and RPBE are single points on those structures. optB88-vdW is close kin to rev-vdW-DF2, so their agreement shows little. RPBE has no dispersion, so it binds large fragments too weakly, to the slab and to each other. A star marks what is adsorbed. Energies are electronic, with no zero-point energy unless they say so. PET-MAD ran with D3 dispersion. The slab is Mo64, with its lowest 32 atoms held, in a cell of 1.12 nm² by 25 Å, with a dipole correction. Its k-mesh is 2×2 shifted for structures and 3×3 for energies, which are extrapolated from a Gaussian smearing of 0.2 eV. Each energy had a search for lower electronic states. rev-vdW-DF2's also tested for a magnet, and the other methods have spin only where it found one. In a bond or a structure the slab's atoms are marked (s) and the layer's (l), and z is from the slab's highest atom under the layer alone. Atoms count as bonded within 1.22 times the sum of their covalent radii plus 0.1 Å, and hollows of different stacking aren't told apart. Wavenumbers are with the slab held still, so by the reduced mass the stretch of a bond to one of its atoms is too low, by up to about half where that atom is much the lighter. The layer is held still too, so the stretch of a heavy atom's bond to one of its light atoms can be several times too low. The layer's copies are spectators, and whatever the equation names is added to them. Every structure has that same count, which stay whole on the slab but are arranged anew, and its energy is taken against the layer alone, as its own search arranged it, which needn't be the lowest way. What is added can squeeze the spectators into the rest of a small cell, which can cost more than on a wide face at this coverage. Only a metal atom that is added, bare or in a complex, may bond to spectators, and not if one of its ligands is their like. Any other bond to one counts as another species, and so as another step. Whether such a layer would form, or last at a process's temperature, isn't tested here. Each reactant and product is at its lowest found, in a cell of its own with the whole layer.", "the_layer_alone_in_rev-vdW-DF2": {"copies_by_their_bonds": {"I to 3 Mo": 6}}, "search": "The learned potential PET-MAD began 18 scans and 40 guesses with the bonds half made, tried tops in 112 further arrangements of the spectators, and refined the lowest. DFT tried 3 of its lowest paths, and a lower one may exist. Moves between sites, of the spectators too, are taken to be faster than the step.", "known_errors": ["Against 15 barriers of small molecules on Ru, Rh, Ir and NiAl, derived from measurements (three are those of functionals that match molecular beams, one of them RPBE), the mean absolute error was 0.41 eV (46% of the mean size) in rev-vdW-DF2, 0.50 (55%) in r²SCAN+rVV10, 0.35 (39%) in optB88-vdW and 0.16 (18%) in RPBE. On average rev-vdW-DF2 put the 7 from the gas 0.56 eV (77%) too low, the 5 splittings on the surface 0.29 eV (31%) too low and the 3 recombinations 0.28 eV (22%) too high. In rev-vdW-DF2, 29 differences between them of over 0.2 eV (0.87 on average) were 58% off, and 86% had the right sign. So rev-vdW-DF2 missed our pass mark (0.2 eV and 25%, with differences under 50% off and 85% right in sign). RPBE met it. Trends between faces are barely tested. No measured case had a halogen, a precursor or a large ligand, or was on Mo or a silicide.", "That check is of clean faces. Among spectators only two values were checked, water's binding among O on Ru and CO's barrier to burning among O on Rh (with 0.44 of a layer, against the measured 0.5), and the mean absolute error was 0.18 eV (20% of the mean size) in rev-vdW-DF2, 0.33 (37%) in r²SCAN+rVV10, 0.18 (21%) in optB88-vdW and 0.27 (30%) in RPBE. These are too few for a pass.", "A lower arrangement may exist. A fragment that is no step's reactant has seldom had such a start.", "Of 161 random states and tops on covered faces, a search twice as long from another seed found one lower by over 0.1 eV for 29 (18%), by 1.12 eV at most, and only a higher one for 25. It found one for 1 of the 2 that had none.", "In 14 random cases with no spin in the narrower cells, VASP's r²SCAN+rVV10 gave the saddles' heights over their two ends within 0.008 eV of this program's on average (1.0% of their mean size), and 0.04 eV at worst."], "outcome": "The top is a saddle that was converged on DFT's forces, with a negative curvature along its mode. DFT relaxations from its two sides gave the structures before and after it. Those could stop at 0.05 eV/Å, so either may be a shelf and no true minimum.", "top_above_the_reactants_eV": {"covered": {"rev-vdW-DF2": 0.97, "r²SCAN+rVV10": 1.04, "optB88-vdW": 1.03, "RPBE": 1.15, "range": "0.18 eV, 17% of their mean size (0.07 eV without RPBE)"}, "clean": {"rev-vdW-DF2": 0.67, "r²SCAN+rVV10": 0.68, "optB88-vdW": 0.75, "RPBE": 0.92}}, "top_above_the_free_molecule_eV": {"covered": {"rev-vdW-DF2": 0.25, "r²SCAN+rVV10": 0.14, "optB88-vdW": 0.24, "RPBE": 1.81, "range": "1.67 eV, 274% of their mean size (0.11 eV without RPBE)", "signs": "agree"}, "clean": {"rev-vdW-DF2": -0.67, "r²SCAN+rVV10": -0.81, "optB88-vdW": -0.65, "RPBE": 0.56}}, "rise_of_the_top_from_the_clean_face_eV": {"rev-vdW-DF2": 0.92, "r²SCAN+rVV10": 0.95, "optB88-vdW": 0.89, "RPBE": 1.25, "range": "0.36 eV, 36% of their mean size (0.06 eV without RPBE)", "signs": "agree"}, "rates": {"about": "By transition-state theory, at kT/h over the highest in free energy of the top and the two sides, with no tunnelling, diffusion or count of equivalent paths. Where two fragments meet, a constant is per site, and is to be multiplied by both coverages. The adsorbate's atoms vibrate harmonically on a rigid slab, with imaginary modes and those under 50 cm⁻¹ raised to that, which understates the entropy of what is loosely bound. They leave out the layer's own vibrations and the entropy of its arrangements. The products apart have no energy here, so no rise to them is counted.", "°C": [200, 300, 400], "forward": {"rev-vdW-DF2_zero_point_change_to_the_top_eV": -0.22, "rev-vdW-DF2_prefactor_over_the_top_at_300_°C_per_s": "5.2e+12", "log10_rate_constant_per_s": {"rev-vdW-DF2": [4.7, 6.1, 7.2], "r²SCAN+rVV10": [3.9, 5.5, 6.6], "optB88-vdW": [3.9, 5.5, 6.7], "RPBE": [2.7, 4.5, 5.8], "range": [2.0, 1.6, 1.4], "range_without_RPBE": [0.8, 0.6, 0.6]}}, "from_the_gas": {"about": "Of an ideal gas that is trapped at every collision, and then either leaves or takes this step, on 15 sites a nm². It assumes a free way to where the path begins, which may be a ready hole in the layer, so the real chance may be orders of magnitude lower.", "collisions_per_site_and_s_at_10_Pa": [9400.0, 8600.0, 7900.0], "log10_chance_per_collision_if_the_way_in_is_free": {"rev-vdW-DF2": [-6.4, -6.1, -5.8], "r²SCAN+rVV10": [-5.3, -5.1, -5.0], "optB88-vdW": [-6.3, -5.9, -5.7], "RPBE": [-23.0, -19.7, -17.4], "range": [17.7, 14.6, 12.4], "range_without_RPBE": [1.1, 1.0, 0.8]}}}, "in_rev-vdW-DF2": {"apart": {"(CH3)3CNH2*": "N to 1 Mo", "H*": "H to 3 Mo"}, "along_the_path": {"before": {"eV_against_the_top_on_the_structures_mesh": -0.95, "parting_N14–H16_Å": 1.03, "bonded": "N to 1 Mo"}, "top": {"eV_against_the_top_on_the_structures_mesh": 0.0, "parting_N14–H16_Å": 1.5, "bonded": "N to 1 Mo; H to 1 Mo"}, "after": {"eV_against_the_top_on_the_structures_mesh": -1.04, "parting_N14–H16_Å": 2.54, "bonded": "N to 1 Mo; H to 3 Mo"}}, "at_the_top": {"bonds_to_the_slab_Å": {"N14–Mo(s)": [2.12], "H16–Mo(s)": [1.91]}, "own_bonds_Å": {"C1–C5": 1.54, "C5–C6": 1.54, "C5–C10": 1.52, "C5–N14": 1.49}, "bader_charge_e": -0.36, "bader_charges_e": {"C1": 0.01, "C5": 0.34, "C6": 0.02, "C10": 0.01, "N14": -1.0}, "work_function_eV": {"the_layer_alone": 4.17, "with_it": 3.82}, "wavenumbers_cm-1": "1262i 86 102 114 141 155 184 208 291 319 360 365 408 441 481 520 752 759 873 893 923 934 1005 1008 1154 1162 1188 1318 1339 1345 1373 1414 1423 1425 1430 1439 1450 1457 2933 2937 2964 2998 3006 3014 3023 3040 3069 3266", "to_the_nearest_spectators_Å": ["H12–I(l) 2.71", "H11–I(l) 2.75", "H15–I(l) 3.02"], "structure_Å": "C1 0.00 0.00 4.40; H2 0.38 1.03 4.40; H3 -1.00 -0.01 3.94; H4 -0.10 -0.33 5.45; C5 0.96 -0.94 3.65; C6 2.34 -0.86 4.33; H7 3.06 -1.51 3.82; H8 2.72 0.17 4.33; H9 2.25 -1.19 5.38; C10 0.43 -2.36 3.73; H11 1.03 -3.05 3.13; H12 -0.60 -2.41 3.36; H13 0.43 -2.71 4.77; N14 1.15 -0.48 2.25; H15 1.45 0.51 2.31; H16 -0.18 -0.47 1.54; Mo(s) 1.09 -0.80 0.15; I(l) -3.00 -1.85 2.24; I(l) 3.41 -4.06 2.20; I(l) 2.54 3.31 2.48"}}, "notes": ["In RPBE the reactant lies above the free molecule at this structure, so barriers and rates from that state mean little there."], "doubts": ["The barrier to getting through the layer from the gas has no estimate here, and may be what limits this step."], "run_times": ["a search for a fragment's layers with the learned potential PET-MAD (74 atoms): 528 s on 16 vCPUs (AMD EPYC).", "anneals by molecular dynamics, and relaxations with a learned potential, and not DFT (70 atoms): 91 s on one shared H100.", "relaxations with a learned potential, and not DFT (70 atoms): 1 s on one shared H100.", "rev-vdW-DF2 relaxation of a slab in our DFT code, 5 runs (70 atoms): 46 to 187 s each on 16 vCPUs (AMD EPYC, Intel Xeon).", "rev-vdW-DF2 single point on a slab in our DFT code, with a search for lower electronic states, 4 runs (70 to 86 atoms): 30 to 798 s each on 16 vCPUs (AMD EPYC, Intel Xeon).", "a search for a fragment's poses with the learned potential PET-MAD (80 atoms): 191 s on 16 vCPUs (AMD EPYC).", "a search for a step's saddles with the learned potential PET-MAD, 2 runs (80 to 86 atoms): 655 to 1,309 s each on 16 vCPUs (AMD EPYC).", "a search for a fragment's poses among spectators with the learned potential PET-MAD (86 atoms): 316 s on 16 vCPUs (AMD EPYC).", "rev-vdW-DF2 search for a saddle and its ends in our DFT code, with the learned potential PET-MAD choosing the steps (86 atoms): 2,277 s on 16 vCPUs (Intel Xeon).", "r²SCAN+rVV10 single point on a slab in our DFT code, with a search for lower electronic states, 2 runs (70 to 86 atoms): 177 to 316 s each on 16 vCPUs (AMD EPYC).", "optB88-vdW single point on a slab in our DFT code, with a search for lower electronic states, 2 runs (70 to 86 atoms): 86 to 159 s each on 16 vCPUs (AMD EPYC, Intel Xeon).", "RPBE single point on a slab in our DFT code, with a search for lower electronic states, 2 runs (70 to 86 atoms): 58 to 124 s each on 16 vCPUs (AMD EPYC, Intel Xeon).", "rev-vdW-DF2 force constants of an adsorbate by finite differences in our DFT code, 3 runs (86 atoms): 572 to 1,491 s each on 16 vCPUs (AMD EPYC, Intel Xeon)."]}